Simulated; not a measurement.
{"formula": "Ti2TaCo", "space_group": "P4/mmm", "property": "magnetocrystalline anisotropy and orbital moments", "method": {"name": "r²SCAN with spin–orbit coupling, in the projected form, by second variation, summed by tetrahedra", "program": "dft", "known_error": "On 20 ferromagnetic metals in our tests, given their measured structures and orders, it had the measured easy direction for 16 and the anisotropy constant within a factor of two for 10, but another order can reverse its sign. r²SCAN has no unique form for spins that can tilt. On 60 random magnets with small cells, in the DFT code but with smearing, older PAW data and coarser k-meshes, the spin–orbit part in its multicollinear form, which we trust less, differed from the projected form's by a median of 21%, and had the other sign for 6. In the projected form, second variation came within 10% of self-consistent runs for 56 of the 58 of those that had both."}, "notes": ["With so heavy an element, second variation can be a third off a self-consistent result.", "The anisotropy is for 0 K, and includes the dipolar energy. We haven't tested the orbital moments against measurements.", "The remaining notes are on the crystal's structure and ground state.", "r²SCAN puts the magnetic metals Cr, Fe and Co too low in energy beside many of their compounds, so one that has been made can seem unstable, most of all where that element is among its competing phases.", "r²SCAN can give a metal moments that are too large, or that the real one lacks, and can choose the wrong order."], "caution": "The crystal's structure or ground state is in some doubt; see the notes after the results.", "structure": {"cell": {"a": 2.979, "c": 6.966}, "sites": [["Ti", "2g", 0, 0, 0.2838], ["Ta", "1c", 0.5, 0.5, 0], ["Co", "1d", 0.5, 0.5, 0.5]], "relaxed_in": "r²SCAN", "starting_structure": "a calculated one from the Alexandria database"}, "values": {"anisotropy_constant_MJ_per_m3": 0.82, "anisotropy_energy_meV_per_magnetic_atom": 0.32, "easy_axis": "c", "direction_is_clear_of_the_k_point_error": true, "spin_magnetisation_T": 0.15, "orbital_moments_μB": {"spins along c": {"Ti": -0.003, "Ta": -0.02, "Co": 0.047}, "spins along a": {"Ti": -0.013, "Ta": 0.001, "Co": 0.049}}}, "ground_state": {"method": "r²SCAN", "program": "dft", "energy_above_hull_meV_per_atom": 41, "magnetic_order": "ferromagnetic", "kind_of_order_is_decided_in_this_method": false}, "notes_on_the_results": {"notes": ["Spin–orbit coupling is added to the collinear state by second variation. In r²SCAN the spin moments within atomic spheres are Ti −0.11, Ta −0.04, Co 1.35 μB.", "The easy axis is c. Spins at right angles to it, along a, cost 0.315 meV per magnetic atom more, so K = 0.82 MJ/m³, to within about 0.08 from the k-points and how they are summed.", "In meV per magnetic atom, the energy along a less that along c is made of +0.386 from spin–orbit coupling in second variation with smearing, −0.061 from removing the smearing and −0.010 from the dipolar fields between the atoms (without a sample's shape). Half the change in each element's spin–orbit energy is Ti +0.000, Ta +0.331, Co −0.035. That splits what two elements cause together equally between them, and would add up to the first part if second order were exact.", "Orbital moments are means over a site's atoms, projected on orthogonalised (Löwdin) atomic orbitals, in second variation, and positive where parallel to the atom's spin.", "The anisotropy field 2|K|/M would be 13.3 T and the hardness 6.55, but no field, magnetic hardness or energy product is given as a value where μ₀M is under 0.2 T.", "The dipolar part is summed over the spin density of the run without spin–orbit coupling. It leaves out each atom's field on itself, taking an atom to be all the points that lie nearest to it. With touching spheres as the atoms, it would be −0.009 meV per magnetic atom, in place of −0.010.", "In its projected form, r²SCAN sees the spin density only along the direction that is being tested, so a tilt of the spins away from that direction has no exchange field.", "The finest k-mesh has 27,378 points. The directions' energies are summed on it by tetrahedra, which have no smearing but converge more slowly with the k-mesh. The density, the spin and orbital moments and the elements' shares have a Gaussian smearing of 0.1 eV. The PAW data and the cutoff, of 561 eV, are the defaults of the DFT code.", "The remaining notes are on the crystal's structure and ground state.", "The magnetic order is undecided, since the lowest states are too close to rank with confidence."]}, "run_times": {"this_property": ["r²SCAN single point (4 atoms, 1,014 k-points, spin-polarised): 11 s on 4 vCPUs (Intel Xeon).", "NumPy and SciPy, dipolar sum over the spin density: 1 s on 4 vCPUs (Intel Xeon).", "r²SCAN single point with force-theorem magnetic anisotropy, continued from the converged state, 2 runs (4 atoms, 1,014 k-points, spin-polarised): 85 s (8,112-point k-mesh for the non-self-consistent bands) and 3.4 min (27,378-point k-mesh for the non-self-consistent bands) on 4 vCPUs (Intel Xeon).", "Together these used 20 vCPU-minutes."]}}